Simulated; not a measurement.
{"formula": "Sr2Ru3O10", "space_group": "P-1", "property": "lattice thermal conductivity", "of": {"temperature_K": 300}, "method": {"name": "harmonic phonons by finite displacements in r²SCAN", "program": "Our DFT code for the forces and phonopy 4.13 for the interpolation, with our own scripts for the force constants and sums", "known_error": "In our tests of r²SCAN, 11 of 136 crystals with a measured structure had an imaginary mode, and in 7 crystals whose lowest mode was at 20i to 73i cm⁻¹, VASP's lay within 9 cm⁻¹ of it."}, "notes": ["r²SCAN can invent an imaginary mode in a magnetic metal: in our test it gave a stable ferromagnet (hcp Co) a large one, in two programs.", "The k-points can move a metal's low modes far: in our tests a denser mesh raised one by half in one metal, and made a large imaginary one real in another.", "The spectrum is that of this magnetic state, and weak moments that the real metal lacks could hide an instability.", "Wavevectors q are in the reciprocal axes of the conventional cell.", "The remaining notes are on the crystal's structure and ground state.", "r²SCAN can choose the wrong magnetic order, or give one to a crystal that really has none."], "caution": "Some of these results are doubtful; see the notes after them.", "structure": {"cell": {"a": 5.69, "b": 7.698, "c": 9.467, "alpha": 69.17, "beta": 73.08, "gamma": 89.65}, "sites": [["Sr", "2i", 0.1117, 0.7286, 0.2799], ["Sr", "2i", 0.2124, 0.3031, 0.0789], ["Ru", "2i", 0.2641, 0.0022, 0.4993], ["Ru", "2i", 0.3165, 0.9743, 0.8676], ["Ru", "2i", 0.4098, 0.5181, 0.6687], ["O", "1a", 0, 0, 0], ["O", "1d", 0.5, 0, 0], ["O", "2i", 0.0139, 0.1659, 0.4668], ["O", "2i", 0.1217, 0.5369, 0.7961], ["O", "2i", 0.1485, 0.9702, 0.721], ["O", "2i", 0.2798, 0.721, 0.9685], ["O", "2i", 0.2841, 0.5067, 0.5036], ["O", "2i", 0.36, 0.0271, 0.2772], ["O", "2i", 0.3601, 0.2571, 0.7726], ["O", "2i", 0.3705, 0.4599, 0.2363], ["O", "2i", 0.4774, 0.8, 0.5481]], "relaxed_in": "r²SCAN", "starting_structure": "a calculated one from the Alexandria database"}, "values": {"conductivity_W_per_m_K": null}, "ground_state": {"method": "r²SCAN", "program": "our DFT code", "energy_above_hull_meV_per_atom": 47, "magnetic_order": "antiferromagnetic"}, "notes_on_the_results": {"notes": ["No conductivity was calculated, since the Boltzmann equation needs every phonon to be real.", "With so small a gap the electrons are smeared by 0.15 eV, as a metal's are, which can put some of them across it.", "There are imaginary modes at 8 of the 8 wavevectors that were calculated. The lowest calculated mode is 89i cm⁻¹ at q = (0, 0, 1/2). It has 92% of its kinetic energy on O. O moves furthest. So the crystal, as calculated, would distort at 0 K, unless zero-point motion prevents it. Heat can make such a structure stable, which harmonic phonons can't show.", "The remaining notes are on the crystal's structure and ground state.", "The crystal's relaxation began in space group C2/m with 30 atoms in the primitive cell, and didn't keep that symmetry.", "Without a U, the gap in r²SCAN of a compound with moments on an open d shell can be several times too narrow.", "The ground state leaves out spin–orbit coupling, which is strong on Ru, and can change or remove the moments, and with them the order and any gap."]}, "run_times": {"this_property": ["Our DFT code, r²SCAN single point, 421 runs (spin-polarised): from 66 s (30 atoms, 128 k-points) to 12 min (60 atoms, 4×4×4 k-mesh) on 16 vCPUs, summing to 28 h.", "phonopy, phonon spectrum and thermal properties from given force constants (30 atoms): 7 s on 4 vCPUs (Intel Xeon).", "phonopy, phonon density of states from given force constants (30 atoms): 4 s on 4 vCPUs (Intel Xeon).", "Together these used 440 vCPU-hours."]}}